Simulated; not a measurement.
{"formula": "MgCdSe2", "space_group": "I-42d", "property": "large polarons", "method": {"name": "r²SCAN+rVV10, by Fröhlich's model and Feynman's solution of it, from the band masses, the Born charges and the vibrations at Γ, with the response to a field in r²SCAN", "program": "dft", "known_error": "In our tests on six simple semiconductors and halides, the electrons' coupling lay within 20% of the value that follows from measurements in five (listed by Devreese, arXiv:cond-mat/0004497) and was half of it in CuCl (whose measured phonon we took from memory), and holes, edges of d or f bands and compounds of Pb, Bi or Po weren't tested."}, "notes": ["Spin–orbit coupling is left out. Where an edge is made of the levels of Se, other than s levels, it can change that carrier's mass severalfold, and the other values change with the mass.", "Masses are in electron masses, at the polar phonons' energy from each band edge, and α is the Fröhlich coupling. The model leaves out short-range forces, which can trap a carrier whatever its α.", "The remaining notes are on the crystal's structure and ground state.", "The gap in r²SCAN+rVV10 is typically 20 to 30% too narrow, by our tests."], "values": {"electron_frohlich_coupling": 0.626, "electron_polaron_binding_meV": 19, "electron_polaron_mass_m_e": 0.2, "hole_frohlich_coupling": 1.53, "hole_polaron_binding_meV": 47, "hole_polaron_mass_m_e": null, "mean_longitudinal_polar_phonon_meV": 30}, "structure": {"cell": {"a": 6.006, "c": 12.043}, "sites": [["Mg", "4a", 0, 0, 0], ["Cd", "4b", 0, 0, 0.5], ["Se", "8d", 0.2376, 0.25, 0.125]], "relaxed_in": "r²SCAN+rVV10", "starting_structure": "a calculated one from the Alexandria database"}, "ground_state": {"method": "r²SCAN+rVV10", "program": "dft", "energy_above_hull_meV_per_atom": 13, "magnetic_order": "none"}, "notes_on_the_results": {"notes": ["ε∞ is 5.15 and ε₀ is 7.99, and 1/ε∞ − 1/ε₀, as a mean over directions, is 0.0690. The longitudinal polar modes that screen most lie between 21 and 39 meV.", "Electrons, at Γ: the conductivity mass is 0.18, and α uses ⟨√m⟩² = 0.17. Summed over the polar modes, α is 0.63, and with a mean phonon of 30 meV the length √(ħ/2mω) is 27.0 Å. The polaron is bound by 18.9 meV, and its mass is 0.20.", "Holes, at Γ: the conductivity mass is 1.1, and α uses ⟨√m⟩² = 1.0, over 3 bands. Summed over the polar modes, α is 1.53, and with a mean phonon of 30 meV the length √(ħ/2mω) is 11.0 Å. The polaron is bound by 47.0 meV, and its mass is 1.4. The bands' mixing, which is left out, would make the polaron heavier. By direction and band, the masses run from about 0.17 to 3.5 or more, so one mass stands for them only roughly. The band is no ellipsoid, and by a rough estimate its warping could change the polaron's mass by over a fifth. So the polaron's mass counts as no value.", "Each band within 0.12 eV of an edge is calculated out to 0.4 Å⁻¹ from it, and interpolated smoothly between the calculated directions. The conductivity mass is from the carriers' mean squared speed in those bands, by Boltzmann's weights. Their kT is set to two fifths of the phonons' energy, so that a parabolic band's current would be carried at that energy.", "For the coupling and the range of masses, a band is taken as a parabola in each direction, which understates α and the polaron's mass where it flattens further out. Where it doesn't reach the phonons' energy, the parabola is fitted where it comes nearest to that, and is rough. In the coupling, a split-off band counts by its Boltzmann factor at 300 K, or is left out if it's over 0.04 eV away and flat in some direction. A polaron's mass is the conductivity mass times the factor that Feynman's whole solution gives for the ellipsoid that best fits its band."]}, "run_times": {"this_property": ["r²SCAN+rVV10 finite-difference Γ-point phonons with their ground state (8 atoms, 75 k-points): 34 s on 16 vCPUs (Intel Xeon).", "r²SCAN DFPT permittivity and Born charges with their ground state (8 atoms, 75 k-points, further k-points of its own for the field's response): 73 s on 4 vCPUs (Intel Xeon).", "r²SCAN+rVV10 single point with band energies (8 atoms, 75 k-points, bands at 49 k-points): 40 s on 4 vCPUs (Intel Xeon).", "Together these used 17 vCPU-minutes."]}}